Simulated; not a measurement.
{"formula": "Ba4AuN", "space_group": "Cmcm", "property": "orbital make-up of the electronic states", "method": {"name": "r²SCAN, with Löwdin's projections of the states", "program": "our DFT code", "known_error": "In our tests on 61 crystals, our DFT code and VASP agreed within 0.05 eV on a centre and 1 point on a share nine times in ten, but another choice of orbitals often changes a share by 10 to 60% of itself, and typically moves a centre by 0.1 eV, or by 0.3 for an early metal's d and 0.7 for a metal's p."}, "notes": ["Our DFT code projects the states on free atoms' orbitals, made orthogonal by Löwdin's method, and our own script averages over energy, so counts and shares are approximate.", "A shell's centre is the mean energy of the middle 80% of its filled states, over all its element's atoms, and its marks are the means around their 10% and 90% points. Its count includes its share of the bonds, so a formally empty shell has one too.", "What a shell has below the lowest energy that is counted, as in the 2s bands of N, O and F, is left out, so its count can be short.", "Energies are from the Fermi level, and states are counted down to −12 eV, or −17 for Ba 5p. A shell may have gaps between its marks, so its centre is a mean and needn't be a level. Weight in a distant band can pull a mark far out, and the centre too.", "Densities of states are of both spins, and are converged to about 5%, except beside narrow peaks and in dips. Those at the Fermi level are averaged over about 0.1 eV, so beside a steep edge they take in its tail.", "The rest of the states lies in shells that aren't named, such as most elements' outer s, or in no orbital, as between the atoms. Most metals' empty p shells aren't projected on, so their neighbours' counts and shares take in part of that weight.", "The empty d shell of Ba is projected on for the shares, and not for the counts.", "The d shell of Ba is wide enough to take in part of the neighbours' states, so its weight at the Fermi level can be too high.", "These states are calculated without spin–orbit coupling, which would split Au 5d and Ba 5p."], "structure": {"cell": {"a": 10.462, "b": 8.579, "c": 11.261}, "sites": [["Ba", "8f", 0, 0.2166, 0.0599], ["Ba", "8g", 0.1901, 0.5417, 0.25], ["Au", "4c", 0, 0.8833, 0.25], ["N", "4c", 0, 0.3668, 0.25]], "relaxed_in": "r²SCAN", "starting_structure": "a calculated one from the Alexandria database"}, "values": {"filled_shells": {"Ba 5p": {"electrons_per_atom": 6.0, "centre_eV": -14.24, "lower_mark_eV": -14.8, "upper_mark_eV": -13.5}, "Au 5d": {"electrons_per_atom": 9.9, "centre_eV": -4.56, "lower_mark_eV": -4.6, "upper_mark_eV": -4.5}, "N 2p": {"electrons_per_atom": 4.7, "centre_eV": -2.17, "lower_mark_eV": -2.4, "upper_mark_eV": -1.9}}, "states_at_the_fermi_level_per_eV_per_atom": 0.58, "mean_states_per_eV_per_atom_in_ranges_from_the_fermi_level": {"−1.5 to 0 eV": 0.44, "−0.3 to 0 eV": 0.62, "0 to 0.3 eV": 0.81, "0 to 1.5 eV": 1.02}, "shares_at_the_fermi_level_percent": {"Ba 5d": 68, "N 2p": 3, "Au 5d": 1, "the rest": 28}, "states_at_the_fermi_level_per_eV_per_atom_of_its_element": {"Ba 5d": 0.59, "Au 5d": 0.025, "N 2p": 0.11}}, "ground_state": {"method": "r²SCAN", "program": "our DFT code", "energy_above_hull_meV_per_atom": 29, "magnetic_order": "none"}, "notes_on_the_results": {"notes": ["Within 1.5 eV of the Fermi level the density of states, per eV and atom and averaged over about 0.1 eV, is highest (1.55) at +1.25 eV. Unaveraged, it is under 0.002, as in a gap or a very light band, from about −1.88 to −1.28 eV."]}, "run_times": {"this_property": ["Our DFT code, r²SCAN single point with density of states, 2 runs (12 atoms, 144 k-points, 600-point k-mesh for the density of states): 42 to 49 s each on 16 vCPUs (AMD EPYC).", "Of these, the runs added for the analysis of the shells (methods run: r²SCAN) used 11 vCPU-minutes.", "Of these, the runs added for the analysis of the Fermi level (methods run: r²SCAN) used 13 vCPU-minutes.", "A calculation may also rest on runs that weren't added for it."]}}